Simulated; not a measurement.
{"material": "Cu(001) on OsB₂(110) (ruthenium diboride structure)", "family": "metal films on borides", "design": {"metal": "Cu(001)", "substrate": "OsB2(110)"}, "interface": "Cu(001) on OsB₂(110) (ruthenium diboride structure)", "metal_structure": "fcc", "model": "A clean film on a clean face, at 0 K. It is strained to a common cell with at least six of its atoms to a layer, and never to a smaller one or a multiple of that, even where the two lattices match, so it usually meets the face at many different sites. The work of adhesion is the work to part them, or twice the metal's surface energy if that is less. The contact angle follows from it by the Young–Dupré equation.", "method": "r²SCAN+rVV10 with PAW at 450 eV, in the DFT code. The learned potential PET-MAD searched for the face's reconstruction and the film's placing, and DFT relaxed the lowest that it found, with the ceramic's lower half held and the film's outer layers rigid. There is no dipole correction. Each material's crystal and surface energy, and an insulator's band edges, were calculated once beforehand, and aren't among this design's timed runs.", "check_against_measurements": {"summary": "The work of adhesion was compared with published wetting, mostly read at second hand (Samsonov 1973, Passerone 2006 and 2007, and others). Nearly all is of liquid drops, whose works were divided by 0.78, the median ratio of the liquids' measured tensions to the calculated surface energies. On 18 pairs, changes were 1.21 J/m² off, against 1.36 for predicting none. All 18 were calculated to wet fully, though 13 were measured at over 90°, perhaps on oxidised faces. Each value is then twice the metal's surface energy, whatever the substrate. With one disputed pair, Cu on TiB₂, the method is no better than predicting no change. The height is unchecked. Those pairs are all on TiB₂, ZrB₂ and HfB₂, so the other borides are unchecked, as are films of Sb, Bi and compounds.", "properties": {"work of adhesion": {"bar": "missed, with an error in a change of 1.21 J/m² where at most 0.45 was allowed, and 55% of signs right where 80% were needed", "least_change_taken_as_resolved": "1.3 J/m²"}}}, "known_limit": "The work to part is the strained film's, while the metal's surface energy is the unstrained one. The contact angle, the cap on the work of adhesion and any interface energy therefore mix the two, and may be biased where the strain changes the film's area by over 5%, as it does in this cell. The size of that bias wasn't calculated.", "work_of_adhesion_J_per_m2": 3.43, "work_to_part_J_per_m2": 3.43, "work_to_part_before_sides_relax_J_per_m2": 3.72, "work_to_part_by_PET_MAD_J_per_m2": 2.76, "given_back_as_sides_relax_J_per_m2": {"film": 0.15, "ceramic": 0.15}, "contact_angle_degrees": 46, "metal_surface_energy_J_per_m2": 2.02, "ceramic_surface_energy_mean_of_both_faces_J_per_m2": 2.48, "first_layer_above_highest_ceramic_atom_angstrom": 1.69, "first_layer_to_nearest_ceramic_atom": {"Cu–B": {"least_angstrom": 2.03, "mean_angstrom": 2.2, "film_atoms": 15, "film_atoms_near_the_least": 13, "near_means_within_angstrom": 0.35}, "Cu–Os": {"least_angstrom": 2.58, "mean_angstrom": 2.71, "film_atoms": 15, "film_atoms_near_the_least": 14, "near_means_within_angstrom": 0.35}}, "in_the_top_angstrom_of_a_cell_of_the_bare_face": "4 B and 2 Os", "area_angstrom2": 89.3, "film_principal_strains": [-0.0258, -0.0358], "angle_as_laid_between_film_shortest_in_plane_bond_and_face_shortest_repeat_degrees": 26.8, "k_mesh": [5, 2, 1], "crystals": ["OsB₂ is indexed in Pmmn, with a = 2.871 Å, b = 4.674 Å, c = 4.071 Å, as DFT relaxed it. It started from the Crystallography Open Database's entry 1510804, which PET-MAD relaxed first."], "structure_relaxed_by_PET_MAD": {"cell_angstrom": [[-5.485, 0.0, 0.0], [0.0, -16.285, 0.0], [0.0, 0.0, 26.625]], "elements": ["B", "B", "B", "B", "B", "B", "B", "B", "Os", "Os", "Os", "Os", "Os", "Os", "Os", "Os", "B", "B", "B", "B", "B", "B", "B", "B", "B", "B", "B", "B", "B", "B", "B", "B", "Os", "Os", "Os", "Os", "Os", "Os", "Os", "Os", "B", "B", "B", "B", "B", "B", "B", "B", "B", "B", "B", "B", "B", "B", "B", "B", "Os", "Os", "Os", "Os", "Os", "Os", "Os", "Os", "B", "B", "B", "B", "B", "B", "B", "B", "B", "B", "B", "B", "B", "B", "B", "B", "Os", "Os", "Os", "Os", "Os", "Os", "Os", "Os", "B", "B", "B", "B", "B", "B", "B", "B", "Cu", "Cu", "Cu", "Cu", "Cu", "Cu", "Cu", "Cu", "Cu", "Cu", "Cu", "Cu", "Cu", "Cu", "Cu", "Cu", "Cu", "Cu", "Cu", "Cu", "Cu", "Cu", "Cu", "Cu", "Cu", "Cu", "Cu", "Cu", "Cu", "Cu", "Cu", "Cu", "Cu", "Cu", "Cu", "Cu", "Cu", "Cu", "Cu", "Cu", "Cu", "Cu", "Cu", "Cu", "Cu", "Cu", "Cu", "Cu", "Cu", "Cu", "Cu", "Cu", "Cu", "Cu", "Cu", "Cu", "Cu", "Cu", "Cu", "Cu"], "positions_angstrom": [[-1.711, -10.739, 5.5], [-1.711, -6.668, 5.5], [-1.711, -2.596, 5.5], [-1.711, -14.81, 5.5], [-4.453, -9.619, 5.5], [-4.453, -5.548, 5.5], [-4.453, -1.476, 5.5], [-4.453, -13.69, 5.5], [-2.544, -8.766, 5.966], [-2.544, -4.695, 5.966], [-2.544, -0.624, 5.966], [-2.544, -12.838, 5.966], [-5.286, -11.592, 5.967], [-5.286, -7.52, 5.967], [-5.286, -3.449, 5.967], [-5.286, -15.663, 5.967], [-0.574, -9.599, 6.246], [-0.574, -5.528, 6.246], [-0.574, -1.456, 6.246], [-0.574, -13.67, 6.246], [-3.316, -10.759, 6.247], [-3.316, -6.688, 6.247], [-3.316, -2.616, 6.247], [-3.316, -14.83, 6.247], [-0.205, -10.737, 7.864], [-0.205, -6.666, 7.864], [-0.205, -2.594, 7.864], [-0.205, -14.808, 7.864], [-2.948, -9.62, 7.864], [-2.948, -5.548, 7.864], [-2.948, -1.477, 7.864], [-2.948, -13.691, 7.864], [-0.978, -8.764, 8.377], [-0.978, -4.693, 8.377], [-0.978, -0.621, 8.377], [-0.978, -12.835, 8.377], [-3.72, -11.592, 8.376], [-3.72, -7.521, 8.376], [-3.72, -3.449, 8.376], [-3.72, -15.663, 8.376], [-4.494, -9.614, 8.829], [-4.494, -5.542, 8.829], [-4.494, -1.471, 8.829], [-4.494, -13.685, 8.829], [-1.752, -10.743, 8.829], [-1.752, -6.672, 8.829], [-1.752, -2.6, 8.829], [-1.752, -14.814, 8.829], [-4.155, -10.746, 10.329], [-4.166, -6.661, 10.333], [-4.178, -2.598, 10.326], [-4.161, -14.812, 10.342], [-1.414, -9.613, 10.328], [-1.432, -5.543, 10.338], [-1.43, -1.474, 10.331], [-1.416, -13.694, 10.341], [-4.933, -8.774, 10.788], [-4.953, -4.704, 10.816], [-4.957, -0.634, 10.799], [-4.943, -12.852, 10.824], [-2.194, -11.589, 10.796], [-2.216, -7.506, 10.804], [-2.227, -3.446, 10.783], [-2.203, -15.653, 10.828], [-2.963, -9.618, 11.266], [-2.984, -5.538, 11.32], [-2.991, -1.48, 11.269], [-2.968, -13.69, 11.314], [-0.224, -10.738, 11.272], [-0.234, -6.671, 11.288], [-0.252, -2.603, 11.277], [-0.228, -14.814, 11.329], [-2.592, -10.736, 12.809], [-2.628, -6.661, 12.834], [-2.662, -2.613, 12.809], [-2.593, -14.798, 12.874], [-5.339, -9.624, 12.802], [-5.375, -5.565, 12.839], [-5.364, -1.488, 12.815], [-5.324, -13.704, 12.864], [-3.375, -8.754, 13.197], [-3.425, -4.693, 13.284], [-3.388, -0.612, 13.206], [-3.359, -12.799, 13.233], [-0.611, -11.602, 13.22], [-0.665, -7.559, 13.191], [-0.696, -3.465, 13.213], [-0.627, -15.694, 13.266], [-1.433, -9.605, 13.672], [-1.472, -5.579, 13.788], [-1.499, -1.475, 13.624], [-1.429, -13.674, 13.839], [-4.178, -10.716, 13.699], [-4.206, -6.713, 13.78], [-4.26, -2.615, 13.735], [-4.174, -14.818, 13.885], [-6.463, -6.819, 15.635], [-4.173, -5.784, 15.656], [-7.466, -4.554, 15.549], [-5.462, -9.191, 15.373], [-8.752, -7.942, 15.654], [-6.844, -12.361, 15.586], [-4.485, -11.524, 15.548], [-7.842, -10.158, 15.475], [-5.656, -14.405, 15.56], [-8.821, -13.726, 15.638], [-6.326, -17.9, 15.586], [-4.422, -16.417, 15.557], [-7.583, -15.863, 15.512], [-5.12, -19.925, 15.561], [-8.633, -18.549, 15.493], [-8.108, -6.35, 17.488], [-5.914, -5.223, 17.453], [-3.688, -4.15, 17.471], [-7.072, -8.566, 17.41], [-4.878, -7.444, 17.47], [-8.274, -11.811, 17.461], [-6.053, -10.745, 17.38], [-3.862, -9.652, 17.413], [-7.141, -13.995, 17.482], [-4.956, -12.935, 17.482], [-8.153, -17.215, 17.493], [-5.995, -16.148, 17.465], [-3.815, -15.091, 17.531], [-7.018, -19.352, 17.458], [-4.817, -18.282, 17.474], [-6.528, -6.911, 19.344], [-4.334, -5.826, 19.344], [-7.625, -4.74, 19.344], [-5.431, -9.082, 19.344], [-8.722, -7.997, 19.344], [-6.528, -12.34, 19.344], [-4.334, -11.254, 19.344], [-7.625, -10.168, 19.344], [-5.431, -14.511, 19.344], [-8.722, -13.425, 19.344], [-6.528, -17.768, 19.344], [-4.334, -16.682, 19.344], [-7.625, -15.597, 19.344], [-5.431, -19.939, 19.344], [-8.722, -18.854, 19.344], [-8.174, -6.368, 21.124], [-5.98, -5.283, 21.124], [-3.786, -4.197, 21.124], [-7.077, -8.54, 21.124], [-4.883, -7.454, 21.124], [-8.174, -11.797, 21.124], [-5.98, -10.711, 21.124], [-3.786, -9.625, 21.124], [-7.077, -13.968, 21.124], [-4.883, -12.882, 21.124], [-8.174, -17.225, 21.124], [-5.98, -16.14, 21.124], [-3.786, -15.054, 21.124], [-7.077, -19.397, 21.124], [-4.883, -18.311, 21.124]]}, "structure_relaxed_by_DFT": {"cell_angstrom": [[-5.485, 0.0, 0.0], [0.0, -16.285, 0.0], [0.0, 0.0, 26.625]], "elements": ["B", "B", "B", "B", "B", "B", "B", "B", "Os", "Os", "Os", "Os", "Os", "Os", "Os", "Os", "B", "B", "B", "B", "B", "B", "B", "B", "B", "B", "B", "B", "B", "B", "B", "B", "Os", "Os", "Os", "Os", "Os", "Os", "Os", "Os", "B", "B", "B", "B", "B", "B", "B", "B", "B", "B", "B", "B", "B", "B", "B", "B", "Os", "Os", "Os", "Os", "Os", "Os", "Os", "Os", "B", "B", "B", "B", "B", "B", "B", "B", "B", "B", "B", "B", "B", "B", "B", "B", "Os", "Os", "Os", "Os", "Os", "Os", "Os", "Os", "B", "B", "B", "B", "B", "B", "B", "B", "Cu", "Cu", "Cu", "Cu", "Cu", "Cu", "Cu", "Cu", "Cu", "Cu", "Cu", "Cu", "Cu", "Cu", "Cu", "Cu", "Cu", "Cu", "Cu", "Cu", "Cu", "Cu", "Cu", "Cu", "Cu", "Cu", "Cu", "Cu", "Cu", "Cu", "Cu", "Cu", "Cu", "Cu", "Cu", "Cu", "Cu", "Cu", "Cu", "Cu", "Cu", "Cu", "Cu", "Cu", "Cu", "Cu", "Cu", "Cu", "Cu", "Cu", "Cu", "Cu", "Cu", "Cu", "Cu", "Cu", "Cu", "Cu", "Cu", "Cu"], "positions_angstrom": [[-1.711, -10.739, 5.5], [-1.711, -6.668, 5.5], [-1.711, -2.596, 5.5], [-1.711, -14.81, 5.5], [-4.453, -9.619, 5.5], [-4.453, -5.548, 5.5], [-4.453, -1.476, 5.5], [-4.453, -13.69, 5.5], [-2.544, -8.766, 5.966], [-2.544, -4.695, 5.966], [-2.544, -0.624, 5.966], [-2.544, -12.838, 5.966], [-5.286, -11.592, 5.967], [-5.286, -7.52, 5.967], [-5.286, -3.449, 5.967], [-5.286, -15.663, 5.967], [-0.574, -9.599, 6.246], [-0.574, -5.528, 6.246], [-0.574, -1.456, 6.246], [-0.574, -13.67, 6.246], [-3.316, -10.759, 6.247], [-3.316, -6.688, 6.247], [-3.316, -2.616, 6.247], [-3.316, -14.83, 6.247], [-0.205, -10.737, 7.864], [-0.205, -6.666, 7.864], [-0.205, -2.594, 7.864], [-0.205, -14.808, 7.864], [-2.948, -9.62, 7.864], [-2.948, -5.548, 7.864], [-2.948, -1.477, 7.864], [-2.948, -13.691, 7.864], [-0.978, -8.764, 8.377], [-0.978, -4.693, 8.377], [-0.978, -0.621, 8.377], [-0.978, -12.835, 8.377], [-3.72, -11.592, 8.376], [-3.72, -7.521, 8.376], [-3.72, -3.449, 8.376], [-3.72, -15.663, 8.376], [-4.494, -9.614, 8.829], [-4.494, -5.542, 8.829], [-4.494, -1.471, 8.829], [-4.494, -13.685, 8.829], [-1.752, -10.743, 8.829], [-1.752, -6.672, 8.829], [-1.752, -2.6, 8.829], [-1.752, -14.814, 8.829], [-4.163, -10.734, 10.313], [-4.172, -6.652, 10.318], [-4.184, -2.588, 10.313], [-4.168, -14.8, 10.323], [-1.422, -9.622, 10.311], [-1.437, -5.552, 10.322], [-1.437, -1.483, 10.316], [-1.423, -13.702, 10.322], [-4.944, -8.76, 10.778], [-4.958, -4.691, 10.809], [-4.964, -0.623, 10.794], [-4.944, -12.836, 10.807], [-2.2, -11.596, 10.784], [-2.213, -7.512, 10.795], [-2.227, -3.452, 10.784], [-2.205, -15.662, 10.81], [-2.962, -9.624, 11.26], [-2.982, -5.546, 11.303], [-2.987, -1.487, 11.266], [-2.964, -13.694, 11.3], [-0.222, -10.73, 11.265], [-0.23, -6.662, 11.277], [-0.249, -2.594, 11.277], [-0.225, -14.802, 11.298], [-2.594, -10.732, 12.814], [-2.628, -6.663, 12.843], [-2.666, -2.606, 12.818], [-2.606, -14.796, 12.857], [-5.35, -9.617, 12.816], [-5.382, -5.557, 12.84], [-5.387, -1.48, 12.82], [-5.336, -13.691, 12.851], [-3.382, -8.747, 13.172], [-3.424, -4.695, 13.243], [-3.404, -0.602, 13.167], [-3.365, -12.797, 13.202], [-0.611, -11.603, 13.183], [-0.657, -7.55, 13.168], [-0.699, -3.463, 13.185], [-0.62, -15.683, 13.214], [-1.433, -9.603, 13.694], [-1.459, -5.588, 13.79], [-1.51, -1.463, 13.683], [-1.43, -13.676, 13.815], [-4.171, -10.705, 13.695], [-4.199, -6.707, 13.755], [-4.26, -2.605, 13.736], [-4.173, -14.81, 13.837], [-6.477, -6.796, 15.611], [-4.153, -5.81, 15.631], [-7.48, -4.497, 15.508], [-5.48, -9.165, 15.388], [-8.749, -7.962, 15.637], [-6.896, -12.331, 15.543], [-4.484, -11.548, 15.516], [-7.848, -10.149, 15.481], [-5.707, -14.362, 15.525], [-8.813, -13.783, 15.594], [-6.313, -17.973, 15.594], [-4.472, -16.366, 15.494], [-7.57, -15.962, 15.422], [-5.079, -19.966, 15.509], [-8.659, -18.503, 15.484], [-8.118, -6.354, 17.459], [-5.927, -5.222, 17.419], [-3.701, -4.153, 17.439], [-7.075, -8.565, 17.4], [-4.886, -7.444, 17.437], [-8.292, -11.808, 17.439], [-6.064, -10.747, 17.356], [-3.871, -9.652, 17.402], [-7.154, -13.995, 17.453], [-4.971, -12.942, 17.452], [-8.161, -17.207, 17.471], [-6.006, -16.151, 17.423], [-3.825, -15.096, 17.494], [-7.034, -19.36, 17.458], [-4.82, -18.29, 17.457], [-6.539, -6.912, 19.306], [-4.345, -5.826, 19.306], [-7.636, -4.74, 19.306], [-5.442, -9.083, 19.306], [-8.733, -7.997, 19.306], [-6.539, -12.34, 19.306], [-4.345, -11.254, 19.306], [-7.636, -10.169, 19.306], [-5.442, -14.512, 19.306], [-8.733, -13.426, 19.306], [-6.539, -17.769, 19.306], [-4.345, -16.683, 19.306], [-7.636, -15.597, 19.306], [-5.442, -19.94, 19.306], [-8.733, -18.854, 19.306], [-8.185, -6.369, 21.086], [-5.991, -5.283, 21.086], [-3.797, -4.198, 21.086], [-7.088, -8.54, 21.086], [-4.894, -7.455, 21.086], [-8.185, -11.797, 21.086], [-5.991, -10.712, 21.086], [-3.797, -9.626, 21.086], [-7.088, -13.969, 21.086], [-4.894, -12.883, 21.086], [-8.185, -17.226, 21.086], [-5.991, -16.14, 21.086], [-3.797, -15.054, 21.086], [-7.088, -19.397, 21.086], [-4.894, -18.312, 21.086]]}, "run_times": ["search of a film's placings with PET-MAD (156 atoms): 88 s on 16 vCPUs (Intel Xeon).", "r²SCAN+rVV10 relaxation of a slab, 5 runs (60 to 156 atoms): 71 to 883 s each on 16 vCPUs (AMD EPYC, Intel Xeon)."]}